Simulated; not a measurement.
{"formula": "AgGeF5", "space_group": "C2/c", "property": "infrared spectrum", "method": {"name": "r²SCAN, from the harmonic vibrations at Γ and the Born charges", "program": "dft", "known_error": "In our tests of r²SCAN on 200 measured infrared and Raman lines of 41 crystals, half of the frequencies were within 1.6% and nine in ten within 7%, soft ones worst, but no intensity was compared with a measurement."}, "notes": ["By symmetry, the optical modes are 8Ag + 10Bg, seen in Raman spectra alone; and 10Au + 11Bu, seen in infrared spectra alone.", "Only a few kinds of bond are examined in naming a mode's motion, so it may also stretch others.", "The lines are at their harmonic, transverse frequencies, and a negative one is imaginary. Stability away from Γ wasn't calculated. Intensities are areas, averaged over directions and for a mole of the formula as it's written. A relative one has the largest as 100, and is null where symmetry forbids the line. Brackets give the direction of the field that is absorbed. Only the main shares of the kinetic energy are given.", "The remaining notes are on the crystal's structure and ground state.", "r²SCAN puts Cu's and Ag's filled d levels too high, so such a compound's gap is typically 1 to 2 eV too narrow, and can close."], "caution": "Some of these results are doubtful; see the notes after them.", "structure": {"cell": {"a": 8.725, "b": 6.574, "c": 7.499, "beta": 112.76}, "sites": [["Ag", "4e", 0, 0.478, 0.25], ["Ge", "4a", 0, 0, 0], ["F", "4e", 0, 0.05, 0.25], ["F", "8f", 0.0641, 0.2564, 0.9979], ["F", "8f", 0.2082, 0.0794, 0.6059]], "relaxed_in": "r²SCAN", "starting_structure": "a calculated one from the Alexandria database"}, "values": {"infrared_active_lines": 21, "strongest_line_cm-1": null, "as_calculated_for_the_unstable_structure": {"strongest_line_cm-1": 670, "its_intensity_km_per_mol": 314, "total_intensity_km_per_mol": 1646, "highest_polar_longitudinal_frequency_cm-1": 726, "lines": [{"frequency_cm-1": -37, "symmetry": "Bg", "relative_intensity": null, "raman_active": true, "kinetic_energy": "F 94%"}, {"frequency_cm-1": 38, "symmetry": "Bg", "relative_intensity": null, "raman_active": true, "kinetic_energy": "F 67%, Ag 33%"}, {"frequency_cm-1": 59, "symmetry": "Ag", "relative_intensity": null, "raman_active": true, "kinetic_energy": "Ag 69%, F 31%"}, {"frequency_cm-1": 68, "symmetry": "Bu (⊥ b)", "relative_intensity": 4, "raman_active": false, "kinetic_energy": "Ag 57%, F 25%, Ge 18%"}, {"frequency_cm-1": 82, "symmetry": "Bg", "relative_intensity": null, "raman_active": true, "kinetic_energy": "Ag 98%"}, {"frequency_cm-1": 83, "symmetry": "Ag", "relative_intensity": null, "raman_active": true, "kinetic_energy": "F 83%, Ag 17%"}, {"frequency_cm-1": 100, "symmetry": "Au (∥ b)", "relative_intensity": 14, "raman_active": false, "kinetic_energy": "Ag 59%, F 29%"}, {"frequency_cm-1": 107, "symmetry": "Bu (⊥ b)", "relative_intensity": 0, "raman_active": false, "kinetic_energy": "F 63%, Ge 34%"}, {"frequency_cm-1": 119, "symmetry": "Au (∥ b)", "relative_intensity": 1, "raman_active": false, "kinetic_energy": "F 62%, Ge 38%"}, {"frequency_cm-1": 121, "symmetry": "Ag", "relative_intensity": null, "raman_active": true, "kinetic_energy": "F 86%"}, {"frequency_cm-1": 123, "symmetry": "Bu (⊥ b)", "relative_intensity": 11, "raman_active": false, "kinetic_energy": "Ag 56%, F 27%, Ge 17%"}, {"frequency_cm-1": 131, "symmetry": "Bg", "relative_intensity": null, "raman_active": true, "kinetic_energy": "Ag 61%, F 39%"}, {"frequency_cm-1": 162, "symmetry": "Au (∥ b)", "relative_intensity": 0, "raman_active": false, "kinetic_energy": "F 95%"}, {"frequency_cm-1": 166, "symmetry": "Bu (⊥ b)", "relative_intensity": 39, "raman_active": false, "kinetic_energy": "F 70%, Ge 28%"}, {"frequency_cm-1": 200, "symmetry": "Bu (⊥ b)", "relative_intensity": 94, "raman_active": false, "kinetic_energy": "F 75%, Ge 24%"}, {"frequency_cm-1": 202, "symmetry": "Ag", "relative_intensity": null, "raman_active": true, "kinetic_energy": "F 100%"}, {"frequency_cm-1": 207, "symmetry": "Au (∥ b)", "relative_intensity": 0, "raman_active": false, "kinetic_energy": "F 81%, Ge 18%"}, {"frequency_cm-1": 214, "symmetry": "Bg", "relative_intensity": null, "raman_active": true, "kinetic_energy": "F 99%"}, {"frequency_cm-1": 220, "symmetry": "Bu (⊥ b)", "relative_intensity": 12, "raman_active": false, "kinetic_energy": "F 97%"}, {"frequency_cm-1": 245, "symmetry": "Au (∥ b)", "relative_intensity": 0, "raman_active": false, "kinetic_energy": "F 90%"}, {"frequency_cm-1": 300, "symmetry": "Bg", "relative_intensity": null, "raman_active": true, "kinetic_energy": "F 100%"}, {"frequency_cm-1": 306, "symmetry": "Au (∥ b)", "relative_intensity": 0, "raman_active": false, "kinetic_energy": "F 67%, Ge 32%"}, {"frequency_cm-1": 308, "symmetry": "Bu (⊥ b)", "relative_intensity": 6, "raman_active": false, "kinetic_energy": "F 66%, Ge 33%"}, {"frequency_cm-1": 315, "symmetry": "Ag", "relative_intensity": null, "raman_active": true, "kinetic_energy": "F 100%"}, {"frequency_cm-1": 324, "symmetry": "Bu (⊥ b)", "relative_intensity": 20, "raman_active": false, "kinetic_energy": "F 66%, Ge 33%"}, {"frequency_cm-1": 333, "symmetry": "Au (∥ b)", "relative_intensity": 32, "raman_active": false, "kinetic_energy": "F 68%, Ge 32%"}, {"frequency_cm-1": 334, "symmetry": "Ag", "relative_intensity": null, "raman_active": true, "kinetic_energy": "F 100%"}, {"frequency_cm-1": 339, "symmetry": "Bg", "relative_intensity": null, "raman_active": true, "kinetic_energy": "F 100%"}, {"frequency_cm-1": 393, "symmetry": "Au (∥ b)", "relative_intensity": 7, "raman_active": false, "kinetic_energy": "Ge 70%, F 30%"}, {"frequency_cm-1": 470, "symmetry": "Bg", "relative_intensity": null, "raman_active": true, "kinetic_energy": "F 100%", "motion": "stretches Ge–F"}, {"frequency_cm-1": 493, "symmetry": "Ag", "relative_intensity": null, "raman_active": true, "kinetic_energy": "F 100%", "motion": "stretches Ge–F"}, {"frequency_cm-1": 510, "symmetry": "Bu (⊥ b)", "relative_intensity": 59, "raman_active": false, "kinetic_energy": "F 98%", "motion": "stretches Ge–F"}, {"frequency_cm-1": 511, "symmetry": "Bg", "relative_intensity": null, "raman_active": true, "kinetic_energy": "F 100%", "motion": "stretches Ge–F"}, {"frequency_cm-1": 617, "symmetry": "Bu (⊥ b)", "relative_intensity": 15, "raman_active": false, "kinetic_energy": "F 72%, Ge 28%", "motion": "stretches Ge–F"}, {"frequency_cm-1": 624, "symmetry": "Au (∥ b)", "relative_intensity": 98, "raman_active": false, "kinetic_energy": "F 72%, Ge 28%", "motion": "stretches Ge–F"}, {"frequency_cm-1": 631, "symmetry": "Ag", "relative_intensity": null, "raman_active": true, "kinetic_energy": "F 100%", "motion": "stretches Ge–F"}, {"frequency_cm-1": 653, "symmetry": "Bg", "relative_intensity": null, "raman_active": true, "kinetic_energy": "F 100%", "motion": "stretches Ge–F"}, {"frequency_cm-1": 670, "symmetry": "Bu (⊥ b)", "relative_intensity": 100, "raman_active": false, "kinetic_energy": "F 72%, Ge 28%", "motion": "stretches Ge–F"}, {"frequency_cm-1": 672, "symmetry": "Au (∥ b)", "relative_intensity": 10, "raman_active": false, "kinetic_energy": "F 71%, Ge 29%", "motion": "stretches Ge–F"}]}}, "ground_state": {"method": "r²SCAN", "program": "dft", "energy_above_hull_meV_per_atom": 18, "magnetic_order": "none"}, "notes_on_the_results": {"notes": ["The second strongest line, at 624 cm⁻¹, is 98% as strong as the strongest, so a small error could make them change places. No line or strength counts as a value, since the structure is unstable.", "The Born charges, as means over directions and each element's atoms, are 1.37 for Ag, 3.81 for Ge and −1.04 for F. A line's dipole needn't follow from the mean Born charges, since their principal values run from −2.31 to −0.58 for F.", "An imaginary frequency means that in r²SCAN the crystal would distort along that vibration. Moving the atoms along the vibration at 37i cm⁻¹ would lower the space group to P-1.", "The remaining notes are on the crystal's structure and ground state.", "The crystal lies 18 meV per atom above another structure of this formula, one from Alexandria in space group C2/c too but with its atoms arranged differently."]}, "run_times": {"this_property": ["r²SCAN DFPT Γ-point phonons, permittivity and Born charges with their ground state (14 atoms, 75 k-points, further k-points of its own for the field's response): 61 s on 16 vCPUs (Intel Xeon)."]}}